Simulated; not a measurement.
{"formula": "EuCuSF", "space_group": "P4/nmm", "property": "infrared spectrum", "method": {"name": "r²SCAN, from the harmonic vibrations at Γ and the Born charges, with those charges from Berry phases, and with the electronic permittivity in HSE06", "program": "dft", "known_error": "In our tests of r²SCAN on 200 measured infrared and Raman lines of 41 crystals, half of the frequencies were within 1.6% and nine in ten within 7%, soft ones worst, but no intensity was compared with a measurement; none of those tests was on a magnet."}, "notes": ["In our tests HSE06's electronic permittivity was 5% below the measured one in MnO, but 20 and 51% above it in two compounds of Eu.", "By symmetry, the optical modes are 2A1g + 2B1g + 4Eg, seen in Raman spectra alone; and 3A2u + 3Eu, seen in infrared spectra alone.", "Only a few kinds of bond are examined in naming a mode's motion, so it may also stretch others.", "The lines are at their harmonic, transverse frequencies. Stability away from Γ wasn't calculated. Intensities are areas, averaged over directions and for a mole of the formula as it's written. A relative one has the largest as 100, and is null where symmetry forbids the line. Brackets give the direction of the field that is absorbed. Only the main shares of the kinetic energy are given.", "The remaining notes are on the crystal's structure and ground state.", "r²SCAN can make the volume of a compound of divalent Eu 5% too small.", "r²SCAN puts europium's filled 4f states too high, so the real gap may be much wider than r²SCAN's.", "r²SCAN can choose the wrong magnetic order, or give one to a crystal that really has none."], "caution": "The crystal's structure or ground state is in some doubt; see the notes after the results.", "values": {"infrared_active_lines": 6, "strongest_line_cm-1": 162, "its_intensity_km_per_mol": 405, "total_intensity_km_per_mol": 1075, "highest_polar_longitudinal_frequency_cm-1": 397, "lines": [{"frequency_cm-1": 66, "symmetry": "Eu (⊥ c)", "relative_intensity": 0, "raman_active": false, "kinetic_energy": "Cu 71%, Eu 26%"}, {"frequency_cm-1": 74, "symmetry": "Eg", "relative_intensity": null, "raman_active": true, "kinetic_energy": "Cu 48%, Eu 40%"}, {"frequency_cm-1": 91, "symmetry": "Eg", "relative_intensity": null, "raman_active": true, "kinetic_energy": "Eu 57%, Cu 41%"}, {"frequency_cm-1": 96, "symmetry": "B1g", "relative_intensity": null, "raman_active": true, "kinetic_energy": "Cu 100%"}, {"frequency_cm-1": 105, "symmetry": "A2u (∥ c)", "relative_intensity": 4, "raman_active": false, "kinetic_energy": "Cu 55%, Eu 34%"}, {"frequency_cm-1": 143, "symmetry": "A1g", "relative_intensity": null, "raman_active": true, "kinetic_energy": "Eu 98%"}, {"frequency_cm-1": 162, "symmetry": "Eu (⊥ c)", "relative_intensity": 100, "raman_active": false, "kinetic_energy": "S 87%", "motion": "stretches Cu–S"}, {"frequency_cm-1": 168, "symmetry": "A2u (∥ c)", "relative_intensity": 50, "raman_active": false, "kinetic_energy": "S 65%, Cu 20%", "motion": "stretches Cu–S"}, {"frequency_cm-1": 226, "symmetry": "Eu (⊥ c)", "relative_intensity": 53, "raman_active": false, "kinetic_energy": "F 90%", "motion": "stretches Eu–F"}, {"frequency_cm-1": 232, "symmetry": "Eg", "relative_intensity": null, "raman_active": true, "kinetic_energy": "S 87%", "motion": "stretches Cu–S"}, {"frequency_cm-1": 243, "symmetry": "B1g", "relative_intensity": null, "raman_active": true, "kinetic_energy": "F 100%", "motion": "stretches Eu–F"}, {"frequency_cm-1": 271, "symmetry": "A1g", "relative_intensity": null, "raman_active": true, "kinetic_energy": "S 98%", "motion": "stretches Cu–S"}, {"frequency_cm-1": 315, "symmetry": "A2u (∥ c)", "relative_intensity": 57, "raman_active": false, "kinetic_energy": "F 81%", "motion": "stretches Eu–F"}, {"frequency_cm-1": 323, "symmetry": "Eg", "relative_intensity": null, "raman_active": true, "kinetic_energy": "F 99%", "motion": "stretches Eu–F"}]}, "structure": {"origin_choice": 2, "cell": {"a": 3.897, "c": 8.602}, "sites": [["Eu", "2c", 0.25, 0.25, 0.3249], ["Cu", "2a", 0.75, 0.25, 0], ["S", "2c", 0.25, 0.25, 0.8359], ["F", "2b", 0.75, 0.25, 0.5]], "relaxed_in": "r²SCAN", "starting_structure": "a calculated one from the Materials Project"}, "ground_state": {"method": "r²SCAN", "program": "dft", "energy_above_hull_meV_per_atom": 61, "magnetic_order": "ferromagnetic", "kind_of_order_is_decided_in_this_method": false}, "notes_on_the_results": {"notes": ["The Born charges, as means over directions and each element's atoms, are 2.90 for Eu, 0.79 for Cu, −1.95 for S and −1.74 for F. A line's dipole needn't follow from the mean Born charges, since their principal values run from 0.39 to 1.00 for Cu, from −2.27 to −1.30 for S and from −2.51 to −1.36 for F.", "The remaining notes are on the crystal's structure and ground state.", "Going by its formulas, the lowest mixture of competing phases holds more trivalent Eu than the crystal does. r²SCAN binds that ion too weakly, and so puts the crystal too low against that mixture.", "The magnetic order is undecided, since the lowest states are too close to rank with confidence.", "The gap depends on the order: in r²SCAN and on the same k-points, another state, with opposed spins and no net moment, has a gap that is 0.15 eV wider."]}, "run_times": {"this_property": ["r²SCAN finite-difference Γ-point phonons with their ground state (8 atoms, 294 k-points, spin-polarised): 2.3 min on 16 vCPUs (Intel Xeon).", "r²SCAN single point with Berry-phase polarisation, 7 runs (8 atoms, 500 k-points, spin-polarised): 31 s to 1.8 min each on 4 vCPUs (Intel Xeon), summing to 6.1 min.", "r²SCAN single point with Berry-phase polarisation, 4 runs (8 atoms, 500 k-points, spin-polarised): 33 to 75 s each on 16 vCPUs (Intel Xeon), summing to 3.2 min.", "HSE06 single point (8 atoms, 64 k-points, spin-polarised): 49 s on 16 vCPUs (Intel Xeon).", "HSE06 DFPT permittivity and Born charges with their ground state (8 atoms, 64 k-points, further k-points of its own for the field's response, spin-polarised): 5.2 min on 32 vCPUs (Intel Xeon).", "Together these used 4.9 vCPU-hours."]}}